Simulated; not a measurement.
{"formula": "C15H14O2", "space_group": "P-1", "property": "band gap under pressure", "method": {"name": "r²SCAN+rVV10, from cells of slightly less and more volume with the shape and atoms relaxed, at 0 K", "program": "dft", "known_error": "In our tests of r²SCAN on nine mostly stiff crystals without moments, the gap's dE/d ln V was on average 1.0 eV from the measured one and its dE/dP 7 meV per GPa, though a soft crystal's error per GPa can be many times that."}, "notes": ["Its molecules, chains or layers are only weakly bound to one another, so the modulus, and any slope per GPa, is rough.", "The remaining notes are on the crystal's structure and ground state.", "In a crystal of molecules, the gap in r²SCAN+rVV10 was typically 35 to 45% narrower than by G₀W₀ in our tests."], "caution": "Some of these results are doubtful; see the notes after them.", "values": {"gap_slope_with_pressure_meV_per_GPa": -65.5, "gap_slope_with_log_volume_eV": 0.75, "least_direct_gap_slope_with_log_volume_eV": 0.75, "hydrostatic_bulk_modulus_GPa": 11.4}, "structure": {"cell": {"a": 7.17, "b": 7.167, "c": 10.8, "alpha": 88.21, "beta": 88.1, "gamma": 82.3}, "sites": [["C", "2i", 0.0645, 0.0978, 0.1924], ["C", "2i", 0.0592, 0.1954, 0.0783], ["C", "2i", 0.0891, 0.8845, 0.7252], ["C", "2i", 0.1085, 0.693, 0.9532], ["C", "2i", 0.0876, 0.6137, 0.3008], ["C", "2i", 0.2293, 0.179, -0.0069], ["C", "2i", 0.2558, 0.7713, 0.7573], ["C", "2i", 0.2647, 0.6789, 0.8732], ["C", "2i", 0.2559, 0.6736, 0.3592], ["C", "2i", 0.2617, 0.6927, 0.4859], ["C", "2i", 0.4211, 0.7408, 0.5435], ["C", "2i", 0.4285, 0.7569, 0.6773], ["C", "2i", 0.4144, 0.7106, 0.2873], ["C", "2i", 0.4174, 0.2335, 0.531], ["C", "2i", 0.4255, 0.2432, 0.6597], ["H", "2i", -0.0218, 0.5942, 0.3706], ["H", "2i", 0.0274, 0.7198, 0.2331], ["H", "2i", 0.0813, 0.9622, 0.6372], ["H", "2i", 0.1158, 0.6152, 0.041], ["H", "2i", 0.1251, 0.4815, 0.2523], ["H", "2i", 0.1408, 0.6654, 0.5431], ["H", "2i", 0.193, 0.0097, 0.218], ["H", "2i", 0.2201, 0.2951, 0.9248], ["H", "2i", 0.2434, 0.0474, 0.9428], ["H", "2i", 0.279, 0.2101, 0.3902], ["H", "2i", 0.3035, 0.2172, 0.7161], ["H", "2i", 0.3567, 0.1784, 0.046], ["H", "2i", 0.3952, 0.5939, 0.8986], ["H", "2i", 0.4121, 0.7006, 0.1871], ["O", "2i", 0.2569, 0.199, 0.4818], ["O", "2i", 0.4181, 0.2404, 0.2721]], "relaxed_in": "r²SCAN+rVV10", "starting_structure": "a measured one from the Crystallography Open Database"}, "ground_state": {"method": "r²SCAN+rVV10", "program": "dft", "energy_above_hull_meV_per_atom": 152, "band_gap_eV": 2.54, "magnetic_order": "none"}, "notes_on_the_results": {"notes": ["With 2% less and more volume (steps of 0.02 in ln V), and the shape and atoms relaxed, the pressure changes by +0.25 and −0.21 GPa, which is a bulk modulus of 11.4 GPa. Each 1% of volume changes a by 0.33%, b by 0.41% and c by 0.26%, and the angles too.", "The r²SCAN+rVV10 gap changes by −16 meV when squeezed and by +14 meV when stretched, so dE/d ln V is 0.75 eV and dE/dP is −65.5 meV per GPa.", "The least direct gap changes by −16 meV when squeezed and by +14 meV when stretched, so its dE/d ln V is 0.75 eV and its dE/dP is −66.1 meV per GPa.", "A slope of under 1 eV in the volume is within the method's error, so even its sign is unsure.", "The remaining notes are on the crystal's structure and ground state.", "Its volume ends 9% smaller than in the measured structure from which it began. The calculation leaves out thermal and zero-point expansion."]}, "run_times": {"this_property": ["r²SCAN+rVV10 relaxation in a fixed cell, 11 runs (62 atoms, 80 k-points): from 40 s (2 steps) to 2.5 min (9 steps) on 16 vCPUs (Intel Xeon), summing to 19 min.", "r²SCAN+rVV10 single point with band energies, 3 runs (62 atoms, 24 k-points, bands at 51 k-points): 16 to 28 s each on 16 vCPUs (Intel Xeon), summing to 63 s.", "Together these used 5.4 vCPU-hours."]}}